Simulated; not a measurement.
{"formula": "CuCo5S8", "space_group": "F-43m", "property": "plasma frequency and Fermi velocity", "method": {"name": "r²SCAN", "program": "The DFT code and BoltzTraP2 26.3.1", "known_error": "In our tests on 28 metals, its plasma frequencies missed the measured ones by 13% in the median and were mostly too high, most of all in the magnets Fe and FeSn, at 1.7 and 2.6 times the measured."}, "notes": ["BoltzTraP2 interpolated the bands from 45 irreducible k-points. The sums over the Fermi surface are at 300 K, without spin–orbit coupling. The plasma frequency is Drude's, unscreened. All electrons are taken to have one mean free path λ, which isn't calculated. Correlations that make electrons heavier are left out.", "These are the figures of the magnetic order that is given, and can change much with that order.", "The remaining notes are on the crystal's structure and ground state.", "Without a U, r²SCAN can turn an insulating sulfide or selenide with moments into a metal, as r²SCAN did GaV₄S₈ in our tests, though most such metals had no gap in HSE06 either.", "r²SCAN can give a metal moments that are too large, or that the real one lacks, and can choose the wrong order."], "caution": "The crystal's structure or ground state is in some doubt; see the notes after the results.", "values": {"plasma_frequency_eV": 1.77, "rms_fermi_velocity_1e5_m_per_s": 2.41, "resistivity_times_mean_free_path_1e-16_ohm_m2": 40.7, "spin_polarisation_of_current_percent": 100}, "structure": {"cell": {"a": 9.431}, "sites": [["Cu", "4a", 0, 0, 0], ["Co", "4c", 0.25, 0.25, 0.25], ["Co", "16e", 0.6259, 0.6259, 0.6259], ["S", "16e", 0.3861, 0.3861, 0.3861], ["S", "16e", 0.8625, 0.8625, 0.8625]], "relaxed_in": "r²SCAN", "starting_structure": "a calculated one from the Materials Project"}, "ground_state": {"method": "r²SCAN", "program": "dft", "energy_above_hull_meV_per_atom": 0, "magnetic_order": "ferromagnetic"}, "notes_on_the_results": {"notes": ["The mean plasma frequency is 1.76 eV for the majority spin and 0.08 eV for the minority spin, which add in squares. In these sums the two spins have 0.31 and 0.00 states per eV and atom. With one relaxation time, the current's spin polarisation is 100%, in favour of the majority spin.", "The remaining notes are on the crystal's structure and ground state.", "The Co ions lie on a symmetry axis and, by a rough count from the net moment, may have their d level partly filled. Uniform strains that split it led to no clearly lower state, but no run started from a Jahn–Teller distortion that alternates from ion to ion. So r²SCAN could have missed a gap that needs such a distortion, or an order of the orbitals or charges."]}, "run_times": {"this_property": ["r²SCAN single point with band energies, 3 runs (14 atoms, 8×8×8 k-mesh, spin-polarised): from 15 s (bands at 20 k-points) to 66 s (bands at 320 k-points) on 16 vCPUs (AMD EPYC), summing to 1.7 min.", "BoltzTraP2, band interpolation and Boltzmann transport, 2 runs (14 atoms): 5 s (10 bands, 20 irreducible k-points) and 6 s (12 bands, 45 irreducible k-points) on 4 vCPUs (AMD EPYC).", "Together these used 28 vCPU-minutes."]}}